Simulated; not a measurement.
{"formula": "KCuF3", "space_group": "I4/mcm", "property": "the optical frequencies, with the atoms that move in each", "method": {"name": "lattice dynamics at Γ, starting from the crystal as relaxed in r²SCAN-L", "program": "VASP 6.6.1", "run_in": "r²SCAN-L", "as_run": ["VASP calculated the vibrations at Γ from displacements in r²SCAN-L, for the relaxed crystal, in its magnetic order."], "in_general": "The harmonic frequencies at the zone centre of the primitive cell are calculated in the ground state's own method and magnetic order, for a metal or an insulator. They leave out the longitudinal shift, anharmonicity and the rest of the zone, so they can't show that a crystal is stable. Against 15 or more crystals' measurements, r²SCAN's and HSE06's highest frequency was typically 2 or 3% off, more if soft. Our DFT code gives the force constants, or VASP the forces on displaced atoms, from which our own scripts take them. The scripts impose the crystal's symmetry and the acoustic sum rule, and find the modes."}, "structure": {"cell": {"a": 5.832, "c": 7.851}, "sites": [["K", "4a", 0, 0, 0.25], ["Cu", "4d", 0, 0.5, 0], ["F", "4b", 0, 0.5, 0.25], ["F", "8h", 0.2305, 0.7305, 0]], "relaxed_in": "r²SCAN-L", "starting_structure": "a measured one from the Crystallography Open Database"}, "values": {"lowest_optical_vibration_at_Γ_in_cm⁻¹": 63, "highest_vibration_at_Γ_without_the_longitudinal_shift_in_cm⁻¹": 473}, "notes_on_the_results": {"notes": ["VASP calculated the vibrations at Γ from displacements in r²SCAN-L, for the relaxed crystal, in its magnetic order.", "Optical vibrations at Γ in cm⁻¹, each with the element that has the largest share of its kinetic energy: 63 (×2, 98% F), 77 (100% F), 122 (×2, 73% K), 124 (×2, 98% K), 127 (75% K), 135 (100% K), 165 (×2, 74% F), 178 (92% F), 197 (×2, 60% Cu), 217 (100% F), 232 (71% F), 232 (×2, 65% F), 243 (×2, 100% F), 275 (100% F), 280 (92% Cu), 320 (100% F), 465 (84% F), 466 (100% F), 473 (×2, 71% F). In a polar crystal these are the transverse frequencies.", "Each element's frequency in cm⁻¹, if one of its atoms moved in every primitive cell, all in step, with the other atoms held, as a root mean square over sites and directions: K 118, Cu 244 and F 268. The root mean square of all the frequencies at Γ, with the three acoustic ones as zero, is 241 cm⁻¹."]}, "run_times": {"this_calculation": ["VASP, r²SCAN-L forces in one displaced cell for Γ phonons, 16 runs (20 atoms, 96 k-points, spin-polarised): 7.8 to 28 min each on 16 vCPUs, summing to 3.8 h."]}}